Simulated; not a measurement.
{"formula": "ZrNi5Si2", "space_group": "Immm", "property": "electric field gradients and quadrupole couplings", "method": {"name": "r²SCAN", "program": "our DFT code", "known_error": "In our tests on 74 crystals, 83 quadrupole couplings of various elements lay typically 10% from the measured ones, and within 25% four times in five, though small ones can be far off."}, "notes": ["The gradients are for atoms at rest. Vzz is the tensor's principal value of largest size. A coupling is the size of eQVzz/h, for the isotope's tabulated quadrupole moment Q (Stone, IAEA, INDC(NDS)-0833, 2021). A site's number counts its element's sites in the structure's order."], "caution": "Some of these results are doubtful; see the notes after them.", "values": {"sites": {"Zr": {"Vzz_1e21_V_per_m2": -5.4, "asymmetry": 0.62, "isotope": "91Zr", "quadrupole_coupling_size_MHz": 23.0, "highest_NQR_line_MHz": 6.47}, "Ni1": {"Vzz_1e21_V_per_m2": 0.81, "asymmetry": 0.64, "Vzz_axis": "along c (towards a neighbouring Si)", "isotope": "61Ni", "quadrupole_coupling_size_MHz": 3.18, "highest_NQR_line_MHz": 1.69}, "Ni2": {"Vzz_1e21_V_per_m2": 1.33, "asymmetry": 0.56, "Vzz_axis": "along a", "isotope": "61Ni", "quadrupole_coupling_size_MHz": 5.22, "highest_NQR_line_MHz": 2.75}, "Si": {"Vzz_1e21_V_per_m2": 2.24, "asymmetry": 0.09}}}, "structure": {"cell": {"a": 3.464, "b": 6.51, "c": 8.832}, "sites": [["Zr", "2a", 0, 0, 0], ["Ni", "2d", 0.5, 0, 0.5], ["Ni", "8l", 0, 0.1909, 0.3548], ["Si", "4j", 0.5, 0, 0.2494]], "relaxed_in": "r²SCAN", "starting_structure": "a calculated one from the Alexandria database"}, "ground_state": {"method": "r²SCAN", "program": "our DFT code", "energy_above_hull_meV_per_atom": 104, "magnetic_order": "none"}, "notes_on_the_results": {"notes": ["By Löwdin's projections, Ni1's d orbitals hold 8.87 electrons, and dxy + dx²−y² − (dxz + dyz)/2 − dz² is +0.08, with z along the axis of Vzz; Ni2's d orbitals hold 8.87 electrons, and dxy + dx²−y² − (dxz + dyz)/2 − dz² is −0.02, with z along the axis of Vzz. These counts move charge from anions to cations, so they compare only between sites with like neighbours, and to about 0.03 electron. A positive imbalance makes Vzz more positive, but uneven p orbitals, which aren't counted, often outweigh it.", "The gradient at Ni1 and Ni2 is less sure than the known error says. In our repeats of gradients over 0.3 × 10²¹ V/m² that passed our other checks, our DFT code's and VASP's sizes differed by over a quarter at 17 of 48 sites of Ni and 12 of 44 of Ir, against 4% of all others.", "At Zr and Si, a coarser mesh of k-points may change the gradient by up to a quarter, or by 0.04 × 10²¹ V/m² where it is small."]}, "run_times": {"this_property": ["Our DFT code, r²SCAN single point with electric field gradients, 2 runs (8 atoms): 37 s (2,160 k-points) and 43 s (4,320 k-points) on 16 vCPUs (Intel Xeon).", "Our DFT code, r²SCAN single point (8 atoms, 864 k-points): 58 s on 4 vCPUs (Intel Xeon).", "Together these used 25 vCPU-minutes."]}}